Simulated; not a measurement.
{"reaction": "GaMe2(OtBu) → GaMe(OtBu) + Me", "what": "Loss of Me from (tert-butoxo)dimethylgallium as a radical, in the gas", "ligands": {"Me": "methyl", "OtBu": "tert-butoxo"}, "about": "Each species is calculated as one uncharged molecule in vacuum, in its lowest form found, whatever its form in a real solid, liquid or vapour. Molecules are chosen to fill series, and some have never been made.", "series": ["Loss of Me from MMe2(OtBu) as a radical, in the gas", "Loss of X from Ga(OtBu)X2 as a radical, in the gas", "Loss of Me from GaMe2Z as a radical, in the gas"], "method": {"program": "The DFT code, in Gaussian basis sets, with all electrons and scalar relativity (X2C).", "structures": "Shapes, conformers and spins were searched with the learned potential OrbMol-v2. The lowest few of each spin were then relaxed in PBE0-D3(BJ), which also gave the harmonic vibrations. That used x2c-TZVPPall on C and H, and the energies' basis on other atoms.", "energies": "Single points on those structures, each with a search for lower electronic states, in x2c-TZVPPall (quadruple zeta from K on) with added diffuse functions, and with no counterpoise correction. Open shells are unrestricted, and so is a singlet where that lowers it. Each species has the spin that is lowest in ωB97M-V, which is the main method. ωB97M(2) is a double hybrid.", "CCSD(T)": "On restricted Hartree–Fock orbitals, in x2c-TZVPPall, plus MP2's change on going to x2c-QZVPPall with added diffuse functions. Hf to Hg instead have cc-pwCVTZ-PP and cc-pwCVQZ-PP, with core potentials. The valence is correlated, with any shells just under it, and the rest is frozen. It isn't extrapolated to a complete basis.", "thermal_terms": "An ideal gas at 1 bar, of rigid rotors with PBE0-D3(BJ)'s unscaled harmonic vibrations. The entropy of modes under about 100 cm⁻¹ is damped by Grimme's formula. Only one conformer counts, so entropies and free energies of floppy molecules are rough. All the methods share these terms, and the spin–orbit shift.", "charges_and_bond_orders": "Intrinsic charges and spin populations come from the DFT code's own form of intrinsic atomic orbitals, and bond orders are Wiberg–Mayer indices in similar orbitals.", "spin_orbit_coupling": "Only degenerate radicals' first-order lowering is counted, from their PBE0 orbitals, or for a free atom from the DFT code's built-in PBE atom."}, "check_against_measurements": "This reaction counts as unchecked, as the check had too few cases like it. On 36 measured main-group bond enthalpies (nearly all to H, halogens or alkyls, and none of them to Ga or In), ωB97M-V is off by a mean of 10 kJ/mol (3.1%), and passes the marks that were set beforehand.", "check_of_the_search": "Of 139 random reactions that were searched again, with 2.5 times the effort and other random starts, 0 of 263 species and 2 of 32 saddles came out over 4 kJ/mol lower. The largest fall in a barrier was 41 kJ/mol (13%). The reaction enthalpies moved by a mean of 0.1 kJ/mol (0.04%). That leaves out 1 whose repeat hadn't ended.", "products_less_reactants": {"enthalpy_at_298_K_kJ_per_mol": {"ωB97M-V": 311.7, "PBE0-D3(BJ)": 300.0, "r²SCAN-D4": 283.2, "ωB97M(2)": 314.7, "CCSD(T)": 313.9}, "agreement": "The 5 values agree on its sign. They span 32 kJ/mol, or 10% of ωB97M-V's.", "its_parts_kJ_per_mol": {"ωB97M-V electronic energy": 325.8, "spin–orbit shift": 0.0, "PBE0-D3(BJ) zero-point energy": -18.8, "heating to 298 K": 4.7}, "PBE0-D3(BJ)_entropy_at_298_K_J_per_mol_K": 162, "ωB97M-V_Gibbs_energy_at_1_bar_kJ_per_mol": {"298 K": 263, "500 K": 230, "700 K": 197}, "D3(BJ)_dispersion's_part_of_PBE0's_value_kJ_per_mol": 7.0}, "the_broken_bond_in_PBE0-D3(BJ)": {"ligand": "Me", "distances_Å": {"Ga–C": 1.956}, "bond_order": 0.86, "relaxed_force_constant_N_per_m": 231, "ligand's_intrinsic_charge_e": -0.3, "ligand's_Bader_charge_e": -0.41, "electronic_energy_to_part_the_unrelaxed_fragments_kJ_per_mol": 350, "their_relaxation_afterwards_kJ_per_mol": {"the rest": -2, "the ligand": -35}}, "ceilings_on_the_rate": {"method": "A rough ceiling, as no path was searched: the equilibrium constant, times the rate at which the two products would rejoin if every collision of hard spheres 5 Å across did so, and at most kT/h. A barrier to rejoining, a change of spin or the need to line up makes the real rate lower, perhaps by powers of ten. It's the forward rate alone, in the high-pressure limit, so a small molecule at a reactor's pressure can be far slower, and a surface far faster. The rates aren't checked against measurements, and an error of 10 kJ/mol changes one 8-fold at 300 °C. The methods share their entropies, whose error can be tenfold too, and isn't in the spread.", "200 °C": {"log10_of_the_rate_per_s": {"ωB97M-V": -15.9, "PBE0-D3(BJ)": -14.6, "r²SCAN-D4": -12.7, "ωB97M(2)": -16.2, "CCSD(T)": -16.1}, "spread_across_methods_in_powers_of_ten": 3.5, "in_ωB97M-V": {"set_by": "the products' parting", "ΔH_kJ_per_mol": 312, "log10_of_the_prefactor_of_exp(−ΔH/RT)_per_s": 18.5}}, "300 °C": {"log10_of_the_rate_per_s": {"ωB97M-V": -9.9, "PBE0-D3(BJ)": -8.8, "r²SCAN-D4": -7.3, "ωB97M(2)": -10.2, "CCSD(T)": -10.1}, "spread_across_methods_in_powers_of_ten": 2.9, "in_ωB97M-V": {"set_by": "the products' parting", "ΔH_kJ_per_mol": 311, "log10_of_the_prefactor_of_exp(−ΔH/RT)_per_s": 18.5}}, "400 °C": {"log10_of_the_rate_per_s": {"ωB97M-V": -5.7, "PBE0-D3(BJ)": -4.8, "r²SCAN-D4": -3.5, "ωB97M(2)": -5.9, "CCSD(T)": -5.9}, "spread_across_methods_in_powers_of_ten": 2.4, "in_ωB97M-V": {"set_by": "the products' parting", "ΔH_kJ_per_mol": 310, "log10_of_the_prefactor_of_exp(−ΔH/RT)_per_s": 18.4}}}, "species": [{"species": "GaMe2(OtBu)", "name": "(tert-butoxo)dimethylgallium", "formula": "C6H15GaO", "spin": "singlet", "starts_relaxed": {"by the learned potential": 32, "by DFT, until clearly higher": 1}, "in_PBE0-D3(BJ)": {"bonds_to_the_centre": [{"ligand": "Me", "count": 1, "distances_Å": {"Ga–C": 1.946}, "bond_order": 0.89, "relaxed_force_constant_N_per_m": 243, "ligand's_intrinsic_charge_e": -0.29}, {"ligand": "Me", "count": 1, "distances_Å": {"Ga–C": 1.956}, "bond_order": 0.86, "relaxed_force_constant_N_per_m": 231, "ligand's_intrinsic_charge_e": -0.3}, {"ligand": "OtBu", "count": 1, "distances_Å": {"Ga–O": 1.79}, "bond_order": 0.87, "relaxed_force_constant_N_per_m": 338, "ligand's_intrinsic_charge_e": -0.42}], "angles_degrees": {"C–Ga–C": [128], "C–Ga–O": [110, 122]}, "centre's_charge_e": {"intrinsic": 1.01, "Bader": 1.47}, "dipole_moment_D": 1.37, "highest_filled_level_eV": -7.32, "orbital_gap_eV": 6.92, "zero_point_energy_kJ_per_mol": 517.8, "entropy_at_298_K_J_per_mol_K": 465, "strongest_harmonic_infrared_bands_[cm⁻¹,km/mol]": [[778, 86], [1015, 144], [1225, 65], [1235, 112], [3131, 146]], "atoms_Å": "Ga 0.000 0.000 0.000; C -1.697 -0.902 0.306; H -1.539 -1.974 0.421; H -2.177 -0.518 1.208; H -2.384 -0.730 -0.525; C 0.299 1.891 -0.403; H 1.204 2.274 0.069; H -0.551 2.492 -0.078; H 0.407 2.019 -1.483; C 3.067 -0.286 -1.345; C 2.741 -0.961 -0.018; C 3.388 -2.339 0.030; C 3.244 -0.114 1.146; O 1.349 -1.172 0.105; H 2.671 -0.880 -2.172; H 4.145 -0.183 -1.482; H 2.627 0.713 -1.393; H 3.015 -2.955 -0.790; H 3.136 -2.836 0.969; H 4.475 -2.271 -0.050; H 2.986 -0.593 2.092; H 2.791 0.879 1.126; H 4.329 0.011 1.107"}}, {"species": "GaMe(OtBu)", "name": "(tert-butoxo)(methyl)gallium", "formula": "C5H12GaO", "spin": "doublet", "⟨S²⟩_in_ωB97M-V": 0.754, "starts_relaxed": {"by the learned potential": 32, "by DFT, until clearly higher": 1}, "in_PBE0-D3(BJ)": {"bonds_to_the_centre": [{"ligand": "Me", "count": 1, "distances_Å": {"Ga–C": 1.991}, "bond_order": 0.92, "relaxed_force_constant_N_per_m": 179, "ligand's_intrinsic_charge_e": -0.24}, {"ligand": "OtBu", "count": 1, "distances_Å": {"Ga–O": 1.799}, "bond_order": 0.93, "relaxed_force_constant_N_per_m": 310, "ligand's_intrinsic_charge_e": -0.4}], "angles_degrees": {"C–Ga–O": [111]}, "centre's_charge_e": {"intrinsic": 0.64, "Bader": 0.97}, "centre's_intrinsic_spin_population": 0.68, "dipole_moment_D": 0.64, "highest_filled_level_eV": -5.39, "orbital_gap_eV": 2.99, "zero_point_energy_kJ_per_mol": 420.7, "entropy_at_298_K_J_per_mol_K": 432, "strongest_harmonic_infrared_bands_[cm⁻¹,km/mol]": [[1002, 137], [1226, 151], [1384, 49], [3113, 67], [3132, 69]], "atoms_Å": "Ga 0.000 0.000 0.000; C -0.231 1.692 -1.022; H 0.246 2.488 -0.449; H 0.236 1.596 -2.002; H -1.293 1.901 -1.154; C 2.070 0.121 3.568; C 1.298 -0.660 2.513; C 0.052 -1.283 3.130; C 2.185 -1.742 1.909; O 0.928 0.273 1.516; H 1.442 0.910 3.983; H 2.395 -0.532 4.380; H 2.951 0.585 3.120; H -0.598 -0.502 3.530; H 0.309 -1.968 3.940; H -0.505 -1.844 2.374; H 2.528 -2.446 2.670; H 1.633 -2.304 1.150; H 3.059 -1.290 1.436"}}, {"species": "Me", "name": "methyl radical", "formula": "CH3", "smiles": "[CH3]", "spin": "doublet", "⟨S²⟩_in_ωB97M-V": 0.753}], "run_times": ["search over shapes, conformers and spins, with the learned potential OrbMol-v2, 3 runs (4 to 23 atoms): 14 to 179 s each on 4 vCPUs (AMD EPYC).", "PBE0-D3(BJ) relaxations and vibrations, in the DFT code, 2 runs (19 to 23 atoms): 225 to 228 s each on 8 vCPUs (AMD EPYC).", "single points in four functionals, with PBE0's charges and bond orders, in the DFT code, 2 runs (19 to 23 atoms): 88 to 158 s each on 8 vCPUs (AMD EPYC).", "PBE0-D3(BJ) relaxations and vibrations, in the DFT code (4 atoms): 14 s on 4 vCPUs (Intel Xeon).", "single points in four functionals, with PBE0's charges and bond orders, in the DFT code (4 atoms): 15 s on 4 vCPUs (AMD EPYC).", "CCSD(T) in a triple-zeta basis, and MP2 in a quadruple-zeta one, in the DFT code, 2 runs (19 to 23 atoms): 389 to 819 s each on 32 vCPUs (AMD EPYC).", "CCSD(T) in a triple-zeta basis, and MP2 in a quadruple-zeta one, in the DFT code, in which at least one calculation stopped for want of memory (19 atoms): 129 s on 16 vCPUs (AMD EPYC).", "CCSD(T) in a triple-zeta basis, and MP2 in a quadruple-zeta one, in the DFT code (4 atoms): 4 s on 4 vCPUs (AMD EPYC).", "PBE0-D3(BJ) single points of the two unrelaxed fragments, in the DFT code (19 atoms): 8 s on 8 vCPUs (AMD EPYC)."]}